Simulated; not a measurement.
{"material": "amorphous Mg₀.₈Al₀.₂O₁.₁ on GaN", "family": "amorphous insulators on GaN and silicon carbide", "design": {"channel": "GaN", "host": "Mg", "guest": "Al", "share": 0.2, "nitrogen": 0}, "what": "one cell of amorphous Mg₀.₈Al₀.₂O₁.₁", "formula": "Al12Mg48O66", "method": "Quenched from the melt with the learned potential PET-MAD, which also gave the vibrations, and relaxed with its cell in r²SCAN (our DFT code). The gap with vibrations is from one snapshot, so its difference from the gap at rest is noisy. A gap is at Γ. It passes over one filled level for every 20 anions, and up to as many empty ones that are spread over fewer than ten atoms. The optical permittivity is from r²SCAN in VASP.", "check_against_measurements": {"summary": "Barriers for holes were compared with 18 photoemission values from three groups, mostly of simple oxides on GaN. A change of insulator within one group's values was 0.63 eV off, against 1.03 eV for predicting no change, but among the metal oxides alone it was hardly better than predicting no change. Barriers for electrons failed the same check (1.6 eV off, no better than no change), and oxynitrides, the interface's own dipole and the other properties are unchecked.", "properties": {"barrier for holes": {"bar": "missed, with an error in a change of 0.63 eV, where 0.5 was allowed and predicting no change gives 1.03", "least_change_taken_as_resolved": "0.65 eV"}}, "failed": {"barrier for electrons": "an error in a change of 1.63 eV, against a bar of 0.50 and 1.60 for predicting no change"}}, "caveats": ["The hybrid's gaps of these glasses can miss those of real films by about 2 eV either way. Silica's is 9.9 eV against a measured 8.9 (Afanas'ev and Stesmans, 2000), and MgO's barriers on GaN are 2.3 eV for holes and 0.1 for electrons, against a measured 1.2 and 2.8 (Supardan and colleagues, 2019)."], "caution": "Some of these results are doubtful; see the notes after them.", "quench_ps": 14.4, "partly_crystallised": false, "density_g_cm3": 2.982, "optical_permittivity_zz": 2.832, "gap_ev": {"r2scan": 3.765, "hse06": 4.742, "dielectric_dependent_pbe0": 6.468, "dielectric_dependent_pbe0_with_vibrations": 6.256}, "cations": {"Al": {"anions_around": 4.25, "median_bond_angstrom": 1.768}, "Mg": {"anions_around": 4.812, "median_bond_angstrom": 2.036}}, "largest_force_left_ev_angstrom": 0.05, "structure_from_learned_potential": {"lattice_angstrom": [[11.245, 0.0, 0.0], [0.0, 11.245, 0.0], [0.0, 0.0, 11.245]], "sites_fractional": [["Mg", 0.6273, 0.462, 0.9007], ["Mg", 0.8141, 0.7042, 0.5519], ["Mg", 0.2096, 0.6953, 0.8801], ["O", 0.7778, 0.8335, 0.6817], ["O", 0.3488, 0.4092, 0.4123], ["O", 0.3365, 0.0865, 0.6377], ["Al", 0.8521, 0.085, 0.2926], ["O", 0.9825, 0.7358, 0.6203], ["O", 0.6565, 0.0302, 0.9847], ["O", 0.1696, 0.3214, 0.979], ["Mg", 0.2362, 0.1862, 0.0623], ["Mg", 0.4005, 0.2929, 0.2889], ["O", 0.9403, 0.1871, 0.3695], ["O", 0.2818, 0.3182, 0.756], ["Mg", 0.7151, 0.9504, 0.5064], ["Mg", 0.5389, 0.0915, 0.7086], ["Mg", 0.0899, 0.4146, 0.1038], ["O", 0.1491, 0.5318, 0.4882], ["Mg", 0.7532, 0.6894, 0.8044], ["O", 0.8996, 0.5946, 0.847], ["Mg", 0.0031, 0.5742, 0.703], ["Mg", 0.8845, 0.4158, 0.8857], ["O", 0.5464, 0.7884, 0.7731], ["Mg", 0.0148, 0.0968, 0.5036], ["O", 0.3479, 0.6816, 0.9887], ["O", 0.4738, 0.7849, 0.2742], ["O", 0.6697, 0.3748, 0.5252], ["O", 0.4507, 0.4323, 0.9084], ["Mg", 0.7822, 0.9506, 0.0811], ["O", 0.4755, 0.8735, 0.0388], ["O", 0.7427, 0.7881, 0.4192], ["Mg", 0.1256, 0.6477, 0.3524], ["O", 0.6911, 0.833, 0.1733], ["Mg", 0.6557, 0.454, 0.3173], ["O", 0.2412, 0.8541, 0.786], ["Mg", 0.5006, 0.7327, 0.93], ["O", 0.9069, 0.2118, 0.914], ["O", 0.4573, 0.1774, 0.4169], ["O", 0.073, 0.791, 0.9464], ["O", 0.1933, 0.0862, 0.8954], ["O", 0.518, 0.2609, 0.7261], ["Al", 0.7569, 0.4679, 0.6247], ["Mg", 0.1461, 0.0071, 0.7402], ["O", 0.1772, 0.7803, 0.4428], ["Mg", 0.1058, 0.2092, 0.297], ["Mg", 0.6818, 0.9209, 0.8149], ["Mg", 0.0682, 0.9767, 0.188], ["Mg", 0.733, 0.6982, 0.0633], ["O", 0.6724, 0.3266, 0.0001], ["Al", 0.4991, 0.029, 0.9941], ["Al", 0.9429, 0.1395, 0.0484], ["Mg", 0.9947, 0.6356, 0.9903], ["O", 0.8249, 0.4059, 0.3084], ["O", 0.8959, 0.6879, 0.121], ["Mg", 0.2274, 0.2203, 0.6217], ["Mg", 0.0816, 0.2304, 0.8534], ["O", 0.9502, 0.6212, 0.3271], ["O", 0.8481, 0.2427, 0.6057], ["Al", 0.1941, 0.4033, 0.4149], ["O", 0.5374, 0.5575, 0.3925], ["O", 0.1042, 0.4, 0.2852], ["Mg", 0.5044, 0.3182, 0.063], ["Al", 0.9285, 0.8811, 0.6479], ["O", 0.8177, 0.1504, 0.1467], ["O", 0.642, 0.6282, 0.9363], ["O", 0.7094, 0.1021, 0.7599], ["Al", 0.5454, 0.8846, 0.1799], ["Al", 0.8657, 0.55, 0.2036], ["O", 0.1316, 0.2826, 0.4937], ["Mg", 0.331, 0.5122, 0.0259], ["Mg", 0.7946, 0.2625, 0.4414], ["O", 0.2329, 0.9238, 0.1348], ["O", 0.5034, 0.0321, 0.1992], ["O", 0.7089, 0.5865, 0.211], ["Mg", 0.7672, 0.323, 0.1492], ["Mg", 0.3288, 0.0314, 0.252], ["O", 0.5467, 0.9866, 0.5707], ["Mg", 0.3276, 0.7679, 0.1422], ["O", 0.0672, 0.1635, 0.6857], ["Mg", 0.9639, 0.4682, 0.4048], ["Al", 0.181, 0.9322, 0.4468], ["O", 0.9111, 0.4457, 0.0829], ["Mg", 0.1734, 0.4436, 0.8464], ["Mg", 0.5004, 0.4225, 0.5064], ["Mg", 0.3955, 0.5359, 0.2894], ["O", 0.9508, 0.9856, 0.0255], ["Mg", 0.5267, 0.6635, 0.6479], ["O", 0.1173, 0.034, 0.3535], ["Al", 0.4261, 0.3811, 0.7623], ["Al", 0.947, 0.8766, 0.9149], ["O", 0.3959, 0.4239, 0.1585], ["Mg", 0.6223, 0.6991, 0.3241], ["O", 0.2754, 0.1932, 0.2333], ["Mg", 0.7238, 0.1787, 0.9234], ["O", 0.9712, 0.955, 0.7815], ["O", 0.5933, 0.3054, 0.239], ["O", 0.7387, 0.4054, 0.7704], ["O", 0.18, 0.6001, 0.7357], ["Mg", 0.3551, 0.7687, 0.4082], ["Mg", 0.8553, 0.7817, 0.2789], ["O", 0.4593, 0.0125, 0.8373], ["Mg", 0.4051, 0.8792, 0.7184], ["O", 0.1504, 0.5496, 0.9914], ["O", 0.8803, 0.0001, 0.5589], ["O", 0.4169, 0.1684, 0.006], ["O", 0.696, 0.6097, 0.6393], ["Mg", 0.9969, 0.3249, 0.6246], ["O", 0.025, 0.3937, 0.7787], ["O", 0.9047, 0.4852, 0.5714], ["O", 0.2772, 0.6556, 0.2679], ["Al", 0.4215, 0.0559, 0.505], ["O", 0.7242, 0.0943, 0.3828], ["O", 0.3716, 0.7291, 0.5835], ["Mg", 0.5844, 0.1434, 0.3026], ["Mg", 0.2051, 0.9215, 0.9586], ["Mg", 0.1624, 0.7717, 0.6286], ["O", 0.903, 0.9451, 0.2501], ["O", 0.0679, 0.1553, 0.1335], ["Mg", 0.2872, 0.568, 0.6015], ["Mg", 0.6889, 0.2629, 0.6785], ["Mg", 0.8837, 0.1074, 0.7123], ["Mg", 0.3483, 0.1544, 0.8383], ["O", 0.7967, 0.8296, 0.9294], ["O", 0.1111, 0.947, 0.584], ["O", 0.4416, 0.4962, 0.6548], ["O", 0.3365, 0.9544, 0.4175]]}, "structure_after_r2scan": {"lattice_angstrom": [[11.157, 0.086, 0.02], [0.086, 11.509, -0.124], [0.02, -0.124, 11.046]], "sites_fractional": [["Mg", 0.6268, 0.4638, 0.9064], ["Mg", 0.814, 0.7108, 0.5517], ["Mg", 0.2149, 0.6959, 0.8785], ["O", 0.782, 0.8385, 0.6794], ["O", 0.3496, 0.4083, 0.4175], ["O", 0.3301, 0.0846, 0.6428], ["Al", 0.8495, 0.0855, 0.2929], ["O", 0.9861, 0.7354, 0.6172], ["O", 0.6597, 0.0288, 0.9866], ["O", 0.1672, 0.3193, 0.9807], ["Mg", 0.2343, 0.1864, 0.062], ["Mg", 0.3997, 0.2915, 0.2908], ["O", 0.9363, 0.19, 0.3667], ["O", 0.2833, 0.3192, 0.754], ["Mg", 0.7171, 0.9497, 0.5089], ["Mg", 0.5452, 0.0962, 0.7069], ["Mg", 0.0891, 0.4178, 0.1028], ["O", 0.1505, 0.5357, 0.4874], ["Mg", 0.7526, 0.6943, 0.8017], ["O", 0.9025, 0.6006, 0.8434], ["Mg", 0.0071, 0.577, 0.6965], ["Mg", 0.8854, 0.4315, 0.8848], ["O", 0.5486, 0.7862, 0.769], ["Mg", 0.007, 0.1034, 0.5051], ["O", 0.3513, 0.68, 0.9892], ["O", 0.4698, 0.7853, 0.2699], ["O", 0.6717, 0.3779, 0.5267], ["O", 0.4508, 0.4306, 0.9117], ["Mg", 0.7829, 0.9465, 0.0826], ["O", 0.4765, 0.8753, 0.0322], ["O", 0.7386, 0.7885, 0.4185], ["Mg", 0.1214, 0.6455, 0.3511], ["O", 0.6898, 0.832, 0.1727], ["Mg", 0.6527, 0.4562, 0.3136], ["O", 0.2477, 0.8541, 0.7866], ["Mg", 0.5015, 0.7333, 0.9272], ["O", 0.9081, 0.1961, 0.9092], ["O", 0.4473, 0.1674, 0.4171], ["O", 0.0764, 0.7893, 0.9458], ["O", 0.1966, 0.0862, 0.897], ["O", 0.5202, 0.2626, 0.7203], ["Al", 0.7574, 0.4723, 0.6256], ["Mg", 0.1531, 0.0095, 0.7375], ["O", 0.1698, 0.7848, 0.4287], ["Mg", 0.1038, 0.2114, 0.2979], ["Mg", 0.682, 0.9236, 0.8152], ["Mg", 0.0678, 0.9776, 0.1905], ["Mg", 0.7335, 0.6993, 0.0611], ["O", 0.6719, 0.3256, 0.0018], ["Al", 0.5008, 0.0297, 0.9981], ["Al", 0.945, 0.1302, 0.0455], ["Mg", 0.9992, 0.64, 0.9892], ["O", 0.8224, 0.4085, 0.3045], ["O", 0.8956, 0.6862, 0.1223], ["Mg", 0.2285, 0.2218, 0.6183], ["Mg", 0.0799, 0.2312, 0.8538], ["O", 0.9455, 0.6172, 0.3293], ["O", 0.8509, 0.2373, 0.6055], ["Al", 0.1929, 0.4056, 0.4156], ["O", 0.5358, 0.5604, 0.3971], ["O", 0.1023, 0.4003, 0.2844], ["Mg", 0.5011, 0.3179, 0.0603], ["Al", 0.9379, 0.8836, 0.6431], ["O", 0.8177, 0.1491, 0.1446], ["O", 0.6427, 0.6285, 0.9334], ["O", 0.7114, 0.1058, 0.7611], ["Al", 0.5424, 0.8832, 0.1774], ["Al", 0.8621, 0.5511, 0.2016], ["O", 0.1301, 0.29, 0.494], ["Mg", 0.3325, 0.5172, 0.0322], ["Mg", 0.79, 0.2637, 0.4415], ["O", 0.2331, 0.9226, 0.1385], ["O", 0.5017, 0.0296, 0.1966], ["O", 0.704, 0.5869, 0.2079], ["Mg", 0.7722, 0.3206, 0.1491], ["Mg", 0.326, 0.0356, 0.2577], ["O", 0.5441, 0.9836, 0.5726], ["Mg", 0.3243, 0.767, 0.1436], ["O", 0.0707, 0.1617, 0.6825], ["Mg", 0.9611, 0.466, 0.4023], ["Al", 0.1753, 0.932, 0.4459], ["O", 0.9091, 0.4481, 0.0779], ["Mg", 0.1743, 0.4414, 0.8487], ["Mg", 0.5032, 0.4254, 0.5089], ["Mg", 0.3931, 0.5324, 0.2946], ["O", 0.9535, 0.9791, 0.0281], ["Mg", 0.525, 0.6621, 0.6425], ["O", 0.1167, 0.0403, 0.3596], ["Al", 0.4272, 0.3804, 0.7625], ["Al", 0.9492, 0.8736, 0.9123], ["O", 0.3958, 0.4226, 0.1613], ["Mg", 0.6184, 0.6993, 0.3234], ["O", 0.2738, 0.1947, 0.2347], ["Mg", 0.7245, 0.1749, 0.9302], ["O", 0.9752, 0.9547, 0.783], ["O", 0.5903, 0.3027, 0.2486], ["O", 0.74, 0.4125, 0.7723], ["O", 0.1819, 0.596, 0.7381], ["Mg", 0.3483, 0.7672, 0.4035], ["Mg", 0.8531, 0.7843, 0.2784], ["O", 0.4679, 0.0155, 0.8353], ["Mg", 0.4119, 0.8849, 0.7212], ["O", 0.1525, 0.5486, 0.9951], ["O", 0.8819, 0.9998, 0.5576], ["O", 0.419, 0.1686, 0.0071], ["O", 0.6988, 0.613, 0.636], ["Mg", 0.9947, 0.3245, 0.6261], ["O", 0.0249, 0.3907, 0.7829], ["O", 0.9073, 0.4788, 0.5728], ["O", 0.2766, 0.6502, 0.2639], ["Al", 0.4169, 0.0505, 0.5077], ["O", 0.7213, 0.0947, 0.3852], ["O", 0.3638, 0.722, 0.5779], ["Mg", 0.5806, 0.1411, 0.3038], ["Mg", 0.2055, 0.923, 0.9584], ["Mg", 0.1695, 0.7704, 0.6243], ["O", 0.9005, 0.9458, 0.2531], ["O", 0.0685, 0.1485, 0.1336], ["Mg", 0.2888, 0.5644, 0.6014], ["Mg", 0.695, 0.2674, 0.6839], ["Mg", 0.8869, 0.1068, 0.7192], ["Mg", 0.35, 0.1529, 0.8364], ["O", 0.7979, 0.8286, 0.929], ["O", 0.1077, 0.9376, 0.5875], ["O", 0.4436, 0.497, 0.6599], ["O", 0.3328, 0.9499, 0.4204]]}, "notes_on_the_results": {"known_limit": "Against 12 measured cases on GaN and SiC, ten of this method's conduction edges were within about 0.8 eV, as often high as low. MgO's was about 3 eV too low, and that of an oxide of Al and Ti 1.5 eV too high. So a change in the barrier for electrons between insulators was no better than predicting none. "}, "run_times": ["r²SCAN and HSE06 on the channel's crystal in our DFT code (4 atoms): 11 s on 16 vCPUs (Intel Xeon).", "melt, quench and vibrations of the glass with PET-MAD, 6 runs (126 atoms): 2,616 to 4,400 s each on 4 vCPUs (AMD EPYC).", "r²SCAN relaxation of the glass in our DFT code, 6 runs (126 atoms): 61 to 354 s each on 16 vCPUs (AMD EPYC, Intel Xeon).", "levels of the glass in our DFT code, once with HSE06 and twice with dielectric-dependent PBE0, 6 runs (126 atoms): 252 to 393 s each on 16 vCPUs (AMD EPYC, Intel Xeon).", "melt and quench of the insulator on the channel with PET-MAD, 10 runs (303 atoms): 1,163 to 2,783 s each on 16 vCPUs (AMD EPYC).", "r²SCAN relaxation of the stack in our DFT code, 10 runs (393 atoms): 304 to 831 s each on 16 vCPUs (AMD EPYC, Intel Xeon)."]}